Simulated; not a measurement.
{"formula": "LaRh2ZnSi", "space_group": "P4/nmm", "property": "electric field gradients and quadrupole couplings", "method": {"name": "r²SCAN", "program": "dft", "known_error": "In our tests on 74 crystals, 83 quadrupole couplings of various elements lay typically 10% from the measured ones, and within 25% four times in five, though small ones can be far off."}, "notes": ["The gradients are for atoms at rest. Vzz is the tensor's principal value of largest size. A coupling is the size of eQVzz/h, for the isotope's tabulated quadrupole moment Q (Stone, IAEA, INDC(NDS)-0833, 2021). A site's number counts its element's sites in the structure's order."], "caution": "Some of these results are doubtful; see the notes after them.", "values": {"sites": {"La": {"Vzz_1e21_V_per_m2": 3.22, "asymmetry": 0.0, "Vzz_axis": "along c", "isotope": "139La", "quadrupole_coupling_size_MHz": 16.1, "highest_NQR_line_MHz": 3.44}, "Rh1": {"Vzz_1e21_V_per_m2": 2.28, "asymmetry": 0.0}, "Rh2": {"Vzz_1e21_V_per_m2": -11.0, "asymmetry": 0.0}, "Zn": {"Vzz_1e21_V_per_m2": 0.27, "asymmetry": 0.0, "isotope": "67Zn", "quadrupole_coupling_size_MHz": 0.794, "highest_NQR_line_MHz": 0.238}, "Si": {"Vzz_1e21_V_per_m2": -1.75, "asymmetry": 0.0}}}, "structure": {"origin_choice": 2, "cell": {"a": 4.115, "c": 10.559}, "sites": [["La", "2c", 0.25, 0.25, 0.2534], ["Rh", "2a", 0.75, 0.25, 0], ["Rh", "2c", 0.25, 0.25, 0.6528], ["Zn", "2b", 0.75, 0.25, 0.5], ["Si", "2c", 0.25, 0.25, 0.8826]], "relaxed_in": "r²SCAN", "starting_structure": "a guess, made by putting other elements into another crystal's structure, and relaxing or resizing it with learned potentials"}, "ground_state": {"method": "r²SCAN", "program": "dft", "energy_above_hull_meV_per_atom": 0, "magnetic_order": "none"}, "notes_on_the_results": {"notes": ["At Rh1, Rh2, Zn and Si, a coarser mesh of k-points may change the gradient by up to a quarter, or by 0.04 × 10²¹ V/m² where it is small."]}, "run_times": {"this_property": ["r²SCAN single point with electric field gradients (10 atoms, 2,250 k-points): 19 s on 16 vCPUs (AMD EPYC).", "r²SCAN single point with electric field gradients (10 atoms, 1,014 k-points): 35 s on 4 vCPUs (AMD EPYC).", "Together these used 7.4 vCPU-minutes."]}}